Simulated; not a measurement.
{"formula": "Rb2PuAs2O6", "space_group": "C2/m", "property": "band gap", "method": {"name": "HSE06, without phonons or spin–orbit coupling", "program": "dft", "known_error": "We have no test on such magnets, and in our tests on four magnetic dioxides of actinides HSE06 missed the measured gap by 0.3 eV on average."}, "notes": ["The least direct gap is taken within one spin.", "Spin–orbit coupling, which is left out, splits a partly filled f shell, and may change this gap markedly.", "Coordinates of k are in the reciprocal axes of the conventional cell.", "The remaining notes are on the crystal's structure and ground state.", "A partly filled 5f shell has several states in r²SCAN, and a calculation can end in one that is up to 0.1 eV per atom above the lowest, with another gap and another ranking of the magnetic orders.", "r²SCAN puts the filled 5f levels of plutonium too high and the empty ones too low, so the real gap may be much wider than r²SCAN's, as it was by 1.5 to 2 eV in our tests of three dioxides.", "r²SCAN can choose the wrong magnetic order, or give one to a crystal that really has none."], "caution": "The crystal's structure or ground state is in some doubt; see the notes after the results.", "values": {"band_gap_eV": 2.72, "gap_type": "indirect", "valence_top_at": "zone-boundary point k = (0.5, 0.5, −0.5)", "conduction_bottom_at": "zone-boundary point k = (1, 0, −0.5)", "least_direct_gap_eV": 2.83, "least_direct_gap_at": "zone-boundary point k = (1, 0, −0.5)", "band_gap_with_spin_orbit_eV": null}, "structure": {"cell": {"a": 10.332, "b": 6.002, "c": 7.339, "beta": 90.03}, "sites": [["Rb", "4i", 0.3329, 0, 0.794], ["Pu", "2a", 0, 0, 0], ["As", "4i", 0.3346, 0, 0.2741], ["O", "4i", 0.1829, 0, 0.1611], ["O", "8j", 0.0894, 0.2725, 0.8337]], "relaxed_in": "r²SCAN", "starting_structure": "a calculated one from the Alexandria database"}, "ground_state": {"method": "r²SCAN", "program": "dft", "energy_above_hull_meV_per_atom": 54, "band_gap_eV": 1.18, "band_gap_with_spin_orbit_eV": 1.04, "magnetic_order": "ferromagnetic", "kind_of_order_is_decided_in_this_method": false}, "notes_on_the_results": {"notes": ["Both edges belong to the majority spin.", "HSE06 with spin–orbit coupling isn't set up here for magnets. The change that the coupling makes in r²SCAN would leave a gap of 2.58 eV, but what it does to this partly filled shell there needn't hold in HSE06.", "The remaining notes are on the crystal's structure and ground state.", "The crystal's structure is within 0.1 Å of space group P-3m1.", "The ground state's moments on plutonium are the spins alone, without the orbital moments that spin–orbit coupling brings. The real moments on plutonium, and their order, may be quite different, or they may vanish.", "The magnetic order is undecided, since the lowest states are too close to rank with confidence.", "The gap depends on the order: in r²SCAN and on the same k-points, another state, with opposed spins and no net moment, has a gap that is 0.06 eV wider."]}, "run_times": {"this_property": ["HSE06 single point with band energies, 2 runs (11 atoms, 36 k-points, bands at 3 k-points, spin-polarised): 2.5 to 11 min each on 16 vCPUs.", "PBEsol+U single point, 2 runs (11 atoms, 16 k-points, spin-polarised): 14 to 16 s each on 4 vCPUs (Intel Xeon).", "PBEsol+U search for the lowest filling of the orbitals (11 atoms, 16 k-points, spin-polarised, light settings): 2.0 min on 4 vCPUs (Intel Xeon).", "Together these used 3.8 vCPU-hours."]}}